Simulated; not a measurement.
{"formula": "Hf2MnAl", "space_group": "P4/mmm", "property": "electric field gradients and quadrupole couplings", "method": {"name": "r²SCAN", "program": "dft", "known_error": "In our tests on 74 crystals, 83 quadrupole couplings of various elements lay typically 10% from the measured ones, and within 25% four times in five, though small ones can be far off."}, "notes": ["The gradients are for atoms at rest. Vzz is the tensor's principal value of largest size. A coupling is the size of eQVzz/h, for the isotope's tabulated quadrupole moment Q (Stone, IAEA, INDC(NDS)-0833, 2021).", "Spin–orbit coupling is left out, which can move the gradients at and beside Hf. In our tests it moved some heavy elements' by next to nothing, and Bi's in Bi₂Se₃ by over half."], "caution": "Some of these results are doubtful; see the notes after them.", "values": {"sites": {"Hf": {"Vzz_1e21_V_per_m2": 3.54, "asymmetry": 0.0, "isotope": "177Hf", "quadrupole_coupling_size_MHz": 289, "highest_NQR_line_MHz": 61.9}, "Mn": {"Vzz_1e21_V_per_m2": 1.89, "asymmetry": 0.0, "isotope": "55Mn", "quadrupole_coupling_size_MHz": 15.1, "highest_NQR_line_MHz": 4.53}, "Al": {"Vzz_1e21_V_per_m2": -0.29, "asymmetry": 0.0, "Vzz_axis": "along c", "isotope": "27Al", "quadrupole_coupling_size_MHz": 1.03, "highest_NQR_line_MHz": 0.308}}}, "structure": {"cell": {"a": 3.234, "c": 6.517}, "sites": [["Hf", "2g", 0, 0, 0.2298], ["Mn", "1c", 0.5, 0.5, 0], ["Al", "1d", 0.5, 0.5, 0.5]], "relaxed_in": "r²SCAN", "starting_structure": "a calculated one from the Alexandria database"}, "ground_state": {"method": "r²SCAN", "program": "dft", "energy_above_hull_meV_per_atom": 90, "magnetic_order": "none"}, "notes_on_the_results": {"notes": ["By Löwdin's projections, Al's p orbital along the axis of Vzz holds 0.89 electrons, and the two across it 0.82 each on average. These counts move charge from anions to cations, so they compare only between sites with like neighbours, and to about 0.03 electron. In our tests an imbalance of under 0.2 electron followed the gradient poorly.", "At Hf and Mn, a coarser mesh of k-points may change the gradient by up to a quarter, or by 0.04 × 10²¹ V/m² where it is small."]}, "run_times": {"this_property": ["r²SCAN single point with electric field gradients (4 atoms, 14,872 k-points): 12 s on 16 vCPUs (AMD EPYC).", "r²SCAN single point with electric field gradients (4 atoms, 5,776 k-points): 29 s on 4 vCPUs (AMD EPYC).", "r²SCAN single point (4 atoms, 3,072 k-points): 27 s on 4 vCPUs (AMD EPYC).", "Together these used 6.9 vCPU-minutes."]}}